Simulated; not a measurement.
{"material": "amorphous SiO₂/largely crystalline HfO₂ with an oxide layer of 75% Ca and 25% Zr", "family": "dipole layers between amorphous silica and largely crystalline hafnia", "design": {"dopant": "Ca", "codopant": "Zr", "share": 25}, "added_cations_1e14_per_cm2": {"Ca": 5.44, "Zr": 1.81}, "method": "Learned potentials made this structure. NEP89 quenched the two films, and PET-MAD relaxed them, and then, with every mass set to 25 u, melted the middle of the stack at 5000 K, held it at 3200 K for 4.5 ps, cooled it to 1400 K in 9 ps and then to 100 K, and relaxed it. r²SCAN at 500 eV (PAW, Γ point, dipole correction) then relaxed it for up to 12 steps, towards 0.12 eV/Å. Atoms tagged 0 stayed where the potentials put them, and those tagged 2 moved as one body. The undoped stacks' and crystalline oxides' values were calculated beforehand in the DFT code, with the same PAW files. A threshold shift is the vacuum step of a blank, which is the same stack with a layer of HfO₂, less this stack's.", "check_against_measurements": "This method missed its check: for six elements, differences between mean shifts were 0.32 V off, where 0.25 was allowed and predicting no change gives 0.44. That supports a large change's direction, and not its size. The other quantities are unchecked. No measured shift was compared for Ca. No measured shift was compared for Zr.", "limits": "There is no silicon channel, gate metal or fixed charge, and the layer was put at the interface by hand. The potentials have no explicit long-range electrostatics. PET-MAD's energies favour large dipoles more than r²SCAN's do, so it probably exaggerates differences between layers. The slab's free faces can set its gap. The melt's height is fixed by an assumed volume for each oxide, which the added thickness mostly repeats.", "note": "This is one small glass. Its step scatters from glass to glass by 0.6 to 1.2 V, depending on the layer, so only the mean of many is a prediction. A state's shares are as the DFT code divides it among the atoms, and another division would give other shares.", "zero_of_the_shifts": "The blank only adds HfO₂ to HfO₂, which should shift nothing, yet its vacuum step lies 0.26 ± 0.05 V from that of the stack with no layer, for an unknown cause. So the zero of these shifts is unsure by about that much, and those from the blank were mostly more negative than the measured ones.", "threshold_shift_of_all_cells_V": {"mean": -0.646, "standard_error": 0.07, "cells": 127, "mean_from_the_stack_with_no_layer": -0.382}, "r2SCAN": {"vacuum_step_hafnia_less_silica_eV": -0.865, "slab_gap_eV": 4.38, "highest_filled_state_shares": {"Si": 0.0, "O": 0.94, "Hf": 0.04, "Ca": 0.02, "Zr": 0.0}, "lowest_empty_state_shares": {"Si": 0.05, "O": 0.58, "Hf": 0.21, "Ca": 0.15, "Zr": 0.01}, "threshold_shift_V": -0.93, "largest_force_left_eV_per_angstrom": 0.102, "dopants": {"Ca": {"effective_coordination_number": 4.59, "oxygen_bond_angstrom": 2.349, "share_of_its_oxygens_on_Si": 0.35, "share_of_its_oxygens_on_Hf": 0.7}, "Zr": {"effective_coordination_number": 4.16, "oxygen_bond_angstrom": 2.035, "share_of_its_oxygens_on_Si": 0.22, "share_of_its_oxygens_on_Hf": 0.78}}, "Si_O_Si_bridges": 44, "oxygens_on_one_Si": 8, "O_O_bonds": 0}, "structure_from_the_learned_potentials": {"cell_angstrom": [10.5, 10.5, 29.0], "elements": "Si O O Si O O Si O O O O O O O O O O O Si Si O Si O O O O Si Si O O Si O O Si Si O Si O Si Si O O O O Si Si O O O O O O O Si Si O O O Si Si Si O O Si O O O Si O O O Si O O O O Hf O O O O Hf O O O O Hf O O O O O O Hf O Hf O O Hf O O O O Hf Hf Hf Hf Hf O Hf Hf Hf Hf O Hf Hf Hf O Hf O O O O Hf O Hf O O O O O O O O O O Hf O O Hf O Hf O O Ca O Ca Ca O Zr Ca O Ca O O O O Ca O O Zr O", "tags": "001001101000110110010000100110111011001001111000011011011100100101110101111211211112112222121222212212221121211121221122111221112212122211222112111111111111111111", "positions_angstrom": [[9.808, 4.388, 6.145], [6.827, 3.411, 7.939], [1.411, 10.0, 17.592], [0.954, 9.727, 6.592], [6.502, 7.398, 5.596], [5.032, 6.608, 9.866], [3.039, 4.54, 9.364], [2.878, 5.903, 8.501], [8.618, 7.581, 9.922], [0.759, 0.532, 5.607], [5.803, 4.938, 6.148], [9.678, 7.114, 7.6], [5.711, 5.819, 12.26], [4.277, 1.494, 11.627], [9.866, 4.404, 7.76], [3.289, 8.441, 9.436], [9.745, 1.012, 11.88], [4.779, 7.23, 7.433], [6.358, 0.833, 6.58], [8.475, 0.165, 11.293], [8.28, 4.0, 5.751], [10.03, 7.358, 6.037], [0.396, 3.266, 5.652], [7.738, 0.859, 7.479], [6.323, 3.987, 10.518], [0.888, 8.255, 5.911], [6.811, 3.658, 6.342], [9.46, 6.572, 10.904], [2.649, 9.968, 11.48], [4.859, 0.7, 7.296], [0.048, 4.246, 9.223], [5.2, 9.706, 10.866], [7.354, 3.972, 13.144], [3.263, 0.778, 7.731], [5.812, 3.212, 9.18], [3.382, 4.98, 10.942], [3.914, 7.117, 8.776], [10.159, 9.804, 7.614], [5.611, 0.826, 10.923], [6.037, 6.415, 6.792], [4.265, 3.652, 8.758], [2.686, 8.235, 16.615], [5.802, 1.634, 9.539], [1.623, 3.817, 9.178], [4.439, 6.168, 11.312], [0.844, 1.93, 6.457], [7.196, 6.24, 7.95], [6.655, 10.052, 5.599], [10.175, 5.834, 5.47], [1.624, 1.934, 11.239], [10.264, 7.042, 12.178], [2.39, 1.992, 7.02], [3.846, 7.592, 11.889], [2.862, 1.008, 10.933], [7.415, 8.677, 5.994], [8.338, 9.292, 12.098], [10.418, 5.671, 9.955], [3.131, 0.905, 9.339], [9.21, 0.554, 8.126], [8.287, 7.394, 8.368], [0.084, 2.351, 11.545], [6.299, 2.237, 5.736], [8.869, 8.301, 5.349], [3.75, 8.917, 10.927], [10.222, 1.77, 7.657], [8.252, 5.592, 11.47], [7.046, 0.935, 11.626], [6.926, 4.724, 11.83], [7.6, 8.695, 7.636], [8.842, 0.239, 9.684], [2.43, 9.941, 7.26], [1.039, 8.485, 16.95], [9.866, 5.515, 19.993], [9.927, 3.144, 10.278], [6.186, 5.455, 19.917], [6.221, 9.014, 23.64], [5.304, 1.93, 17.307], [3.396, 2.492, 17.794], [2.723, 9.017, 23.641], [6.473, 6.442, 16.128], [2.759, 7.737, 19.496], [8.328, 0.714, 16.14], [4.048, 5.692, 17.717], [4.468, 6.612, 21.637], [9.938, 1.494, 17.169], [9.45, 0.476, 14.556], [4.466, 2.614, 23.213], [9.719, 6.575, 23.598], [0.97, 9.336, 21.828], [2.719, 3.762, 23.651], [6.411, 10.337, 20.03], [6.217, 1.321, 23.584], [5.026, 8.167, 18.389], [2.72, 10.451, 22.108], [0.962, 1.366, 21.628], [6.222, 10.452, 22.111], [4.465, 1.361, 21.628], [1.282, 5.083, 17.723], [9.721, 10.456, 22.114], [9.721, 9.019, 23.646], [7.799, 7.564, 18.556], [4.47, 9.334, 21.822], [7.97, 1.365, 21.632], [4.471, 7.868, 23.218], [3.028, 4.191, 16.637], [10.198, 3.686, 17.329], [0.967, 2.614, 23.218], [4.507, 6.966, 16.008], [6.214, 3.762, 23.641], [1.173, 6.26, 19.353], [8.087, 5.604, 19.15], [8.346, 7.27, 16.307], [7.972, 7.868, 23.219], [9.259, 3.475, 15.493], [6.218, 5.202, 22.117], [2.718, 5.203, 22.124], [3.267, 9.438, 18.468], [0.779, 2.827, 18.96], [0.97, 7.87, 23.223], [9.718, 1.323, 23.589], [7.721, 9.249, 16.489], [8.953, 5.543, 17.269], [5.812, 2.511, 19.17], [9.72, 5.205, 22.125], [7.973, 6.614, 21.636], [6.727, 9.262, 18.403], [9.463, 0.446, 19.89], [8.434, 3.487, 18.77], [7.97, 4.088, 21.831], [7.974, 9.337, 21.826], [2.854, 5.162, 20.034], [2.72, 6.575, 23.594], [6.722, 1.739, 15.712], [2.716, 1.32, 23.579], [0.969, 4.089, 21.836], [6.223, 6.572, 23.589], [7.656, 1.787, 19.602], [10.468, 8.292, 15.782], [4.465, 4.085, 21.826], [7.968, 2.616, 23.218], [9.717, 3.765, 23.65], [4.416, 6.449, 19.486], [4.592, 10.484, 17.258], [0.966, 6.616, 21.64], [10.055, 8.881, 13.559], [2.623, 0.258, 19.831], [3.547, 10.093, 15.104], [9.475, 5.074, 13.571], [7.302, 0.743, 17.959], [0.393, 1.939, 14.66], [3.573, 2.722, 19.935], [4.902, 3.5, 16.116], [6.663, 8.027, 13.236], [0.144, 3.173, 12.937], [1.792, 0.672, 14.359], [1.339, 3.237, 15.937], [3.468, 5.592, 15.178], [6.923, 4.001, 15.305], [0.425, 7.7, 18.22], [4.898, 8.384, 14.649], [0.656, 0.956, 19.032], [8.443, 7.086, 14.358]]}, "structure_after_r2SCAN": {"cell_angstrom": [10.5, 10.5, 29.0], "elements": "Si O O Si O O Si O O O O O O O O O O O Si Si O Si O O O O Si Si O O Si O O Si Si O Si O Si Si O O O O Si Si O O O O O O O Si Si O O O Si Si Si O O Si O O O Si O O O Si O O O O Hf O O O O Hf O O O O Hf O O O O O O Hf O Hf O O Hf O O O O Hf Hf Hf Hf Hf O Hf Hf Hf Hf O Hf Hf Hf O Hf O O O O Hf O Hf O O O O O O O O O O Hf O O Hf O Hf O O Ca O Ca Ca O Zr Ca O Ca O O O O Ca O O Zr O", "tags": "001001101000110110010000100110111011001001111000011011011100100101110101111211211112112222121222212212221121211121221122111221112212122211222112111111111111111111", "positions_angstrom": [[9.808, 4.388, 6.145], [6.827, 3.411, 7.939], [1.22, 10.167, 17.516], [0.954, 9.727, 6.592], [6.502, 7.398, 5.596], [5.021, 6.601, 9.868], [3.031, 4.537, 9.358], [2.878, 5.903, 8.501], [8.624, 7.585, 9.913], [0.759, 0.532, 5.607], [5.803, 4.938, 6.148], [9.678, 7.114, 7.6], [5.688, 5.84, 12.253], [4.257, 1.512, 11.617], [9.866, 4.404, 7.76], [3.3, 8.455, 9.421], [9.741, 0.981, 11.84], [4.779, 7.23, 7.433], [6.358, 0.833, 6.58], [8.433, 0.18, 11.274], [8.28, 4.0, 5.751], [10.03, 7.358, 6.037], [0.396, 3.266, 5.652], [7.738, 0.859, 7.479], [6.304, 3.996, 10.507], [0.888, 8.255, 5.911], [6.811, 3.658, 6.342], [9.445, 6.57, 10.902], [2.626, 9.982, 11.467], [4.859, 0.7, 7.296], [0.043, 4.242, 9.228], [5.178, 9.728, 10.87], [7.32, 3.989, 13.121], [3.263, 0.778, 7.731], [5.805, 3.215, 9.178], [3.363, 4.979, 10.938], [3.914, 7.117, 8.776], [10.159, 9.804, 7.614], [5.593, 0.846, 10.92], [6.037, 6.415, 6.792], [4.265, 3.652, 8.758], [2.493, 8.404, 16.556], [5.784, 1.636, 9.527], [1.618, 3.814, 9.159], [4.412, 6.172, 11.31], [0.844, 1.93, 6.457], [7.196, 6.24, 7.95], [6.655, 10.052, 5.599], [10.175, 5.834, 5.47], [1.607, 1.953, 11.257], [10.224, 7.066, 12.179], [2.39, 1.992, 7.02], [3.815, 7.601, 11.869], [2.839, 1.026, 10.93], [7.415, 8.677, 5.994], [8.238, 9.311, 12.068], [10.415, 5.665, 9.962], [3.112, 0.917, 9.335], [9.21, 0.554, 8.126], [8.287, 7.394, 8.368], [0.056, 2.35, 11.558], [6.299, 2.237, 5.736], [8.869, 8.301, 5.349], [3.73, 8.932, 10.918], [10.222, 1.77, 7.657], [8.227, 5.592, 11.427], [7.028, 0.992, 11.616], [6.901, 4.745, 11.813], [7.6, 8.695, 7.636], [8.808, 0.234, 9.668], [2.43, 9.941, 7.26], [0.848, 8.659, 16.881], [9.625, 5.702, 19.894], [9.923, 3.129, 10.267], [5.95, 5.625, 19.827], [5.976, 9.188, 23.54], [5.122, 2.118, 17.24], [3.194, 2.608, 17.674], [2.478, 9.191, 23.542], [6.281, 6.638, 15.994], [2.534, 7.918, 19.432], [8.106, 0.898, 16.016], [3.833, 5.851, 17.63], [4.223, 6.785, 21.538], [9.801, 1.638, 17.012], [9.276, 0.57, 14.485], [4.221, 2.787, 23.114], [9.474, 6.749, 23.499], [0.725, 9.51, 21.729], [2.475, 3.936, 23.552], [6.183, 10.496, 19.908], [5.972, 1.494, 23.485], [4.789, 8.286, 18.292], [2.475, 10.625, 22.009], [0.717, 1.54, 21.529], [5.977, 10.626, 22.012], [4.221, 1.535, 21.528], [1.06, 5.288, 17.631], [9.476, 10.629, 22.015], [9.476, 9.193, 23.547], [7.524, 7.758, 18.422], [4.226, 9.508, 21.723], [7.725, 1.538, 21.533], [4.226, 8.041, 23.119], [2.834, 4.367, 16.55], [9.993, 3.888, 17.266], [0.722, 2.787, 23.119], [4.302, 7.121, 15.944], [5.97, 3.936, 23.542], [0.938, 6.444, 19.282], [7.846, 5.816, 19.066], [8.173, 7.455, 16.247], [7.728, 8.042, 23.12], [9.042, 3.596, 15.458], [5.973, 5.376, 22.018], [2.473, 5.377, 22.024], [3.054, 9.587, 18.412], [0.562, 3.006, 18.867], [0.725, 8.044, 23.124], [9.473, 1.497, 23.49], [7.5, 9.441, 16.347], [8.739, 5.726, 17.196], [5.595, 2.689, 19.099], [9.475, 5.379, 22.025], [7.728, 6.788, 21.537], [6.437, 9.486, 18.234], [9.235, 0.64, 19.776], [8.207, 3.673, 18.681], [7.726, 4.262, 21.732], [7.729, 9.51, 21.727], [2.615, 5.335, 19.937], [2.475, 6.748, 23.495], [6.463, 1.87, 15.58], [2.471, 1.494, 23.48], [0.724, 4.263, 21.737], [5.978, 6.746, 23.49], [7.457, 1.973, 19.516], [10.265, 8.447, 15.729], [4.22, 4.259, 21.727], [7.723, 2.79, 23.119], [9.472, 3.938, 23.551], [4.19, 6.614, 19.4], [4.517, 10.593, 17.27], [0.721, 6.79, 21.541], [9.951, 8.932, 13.511], [2.39, 0.438, 19.741], [3.473, 10.28, 15.07], [9.418, 5.116, 13.592], [7.13, 0.961, 17.853], [0.248, 1.99, 14.723], [3.333, 2.882, 19.838], [4.741, 3.716, 16.092], [6.534, 8.077, 13.258], [0.052, 3.173, 12.945], [1.662, 0.765, 14.378], [1.139, 3.444, 15.866], [3.258, 5.757, 15.089], [6.747, 4.172, 15.244], [0.206, 7.89, 18.15], [4.714, 8.541, 14.586], [0.437, 1.129, 18.927], [8.329, 7.157, 14.311]]}, "run_times": ["melt and quench of 2 cells with the learned potential PET-MAD, 64 runs (162 atoms): 1,955 to 5,903 s each on 4 vCPUs (AMD EPYC, Intel Xeon).", "r²SCAN relaxation, 127 runs (162 atoms): 81 to 926 s each on 16 vCPUs (AMD EPYC, Intel Xeon).", "HSE06 single point, 4 runs (162 atoms): 489 to 983 s each on 16 vCPUs (AMD EPYC, Intel Xeon)."]}